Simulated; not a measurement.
{"formula": "CrMn2ZnN", "space_group": "P4/mmm", "property": "optical response and colour of a metal", "method": {"name": "r²SCAN", "program": "dft", "known_error": "In our tests on 21 metals, its reflectance near 633 nm missed the measured one by 4 percentage points in the median, but by 19 to 28 in copper, TiN and AuAl₂, and in an earlier test by 38 in VN."}, "notes": ["The spectrum is that of independent particles, without local fields or spin–orbit coupling. The free electrons' damping isn't calculated, but taken as 0.1 eV. The transitions between bands are smeared by 0.1 eV, and their lifetimes, which would smooth peaks and dips, are left out.", "A reflectance is a flat surface's at normal incidence, and the colour is that of its mirror reflection in daylight. They and ε are means over polarisations. The film is free-standing and has that mean ε, and the sunlight is AM1.5G. The sphere is far smaller than the wavelength, and a value for a range is a mean over photon energy.", "These are the figures of the magnetic order that is given, and can change much with that order. The plasma energy and colour can be far off if the moments are false. Its magnetic order, with its orbitals, has less symmetry than the structure, and so adds to any difference between polarisations. Domains, or warmth, would average that part out.", "The lowest plasmon is taken as the first energy at which ε₁ rises through zero with an ε₂ under 2, or under 5 if that zero is sharp. The strongest peak of energy loss can lie far higher. Over 8 eV ε₁ often grazes zero, so the plasmon can be many eV wide, and another zero could have counted. Its energy hasn't been tested against measurement.", "The remaining notes are on the crystal's structure and ground state.", "A non-collinear magnetic order, of which none was calculated, may be lower.", "r²SCAN can give a metal moments that are too large, or that the real one lacks, and can choose the wrong order.", "r²SCAN's large moments on Mn made several metals' volumes over 5% too large in our tests."], "caution": "The crystal's structure or ground state is in some doubt; see the notes after the results.", "values": {"unscreened_plasma_energy_of_free_electrons_eV": 1.99, "least_unscreened_plasma_energy_over_polarisations_eV": 1.78, "polarisation_of_plasmon_and_onset": "along c", "lowest_plasmon_eV": 14.43, "interband_onset_eV": null, "reflectance_percent": {"450 nm": 45, "550 nm": 50, "633 nm": 51, "650 nm": 52}, "permittivity_at_633_nm": {"ε1": 1.6, "ε2": 19}, "interband_ε2": {"0.5 eV": 57, "0.75 eV": 35, "1 eV": 21, "1.25 eV": 22, "1.5 eV": 28, "2 eV": 18, "3 eV": 12, "5 eV": 8.3}, "colour_CIELAB": {"L*": 75, "a*": 0, "b*": 4, "C*": 4}, "sunlight_absorbed_by_an_opaque_piece_percent": 48, "daylight_through_a_10_nm_film_percent": 27, "width_of_hyperbolic_range_eV": 0.0, "absorption_of_a_small_sphere_in_water_um2_per_um3": {"400 to 700 nm": 16, "700 to 1350 nm": 4.8}, "mean_interband_ε2_from_800_to_2500_nm": 30}, "structure": {"cell": {"a": 3.987, "c": 3.878}, "sites": [["Cr", "1a", 0, 0, 0], ["Mn", "2e", 0, 0.5, 0.5], ["Zn", "1c", 0.5, 0.5, 0], ["N", "1b", 0, 0, 0.5]], "relaxed_in": "r²SCAN", "starting_structure": "a calculated one from the Alexandria database"}, "ground_state": {"method": "r²SCAN", "program": "dft", "energy_above_hull_meV_per_atom": 48, "magnetic_order": "antiferromagnetic", "kind_of_order_is_decided_in_this_method": false}, "notes_on_the_results": {"notes": ["The free electrons' plasma energy is 1.99 eV (1.8 across c and 2.4 along c). The plasmon is given for light polarised along c, where the crystal conducts best. That polarisation's ε₁ first rises through zero at 0.25 eV, but with an ε₂ of 81 that is too damped to count as a plasmon. The lowest zero that is sharp, or has little loss, is the plasmon at 14.43 eV.", "Up to 8 eV, the mean ε₂ of the transitions between bands has a local peak of 28 at 1.5 eV. For light polarised along c, the ε₂ of the transitions between bands is already over 1 at 0.3 eV, the lowest energy that is looked at, so no onset is given. A clear window, in which it stays under 1 just above the plasmon, is looked for only where the plasmon lies under 5 eV.", "At 633 nm, depending on the polarisation, it reflects 49% across c and 56% along c, a contrast of 7 points.", "The absorption of a small sphere of it in water has no strong, clear peak between 0.5 and 5 eV, but rises to 58 μm² per μm³ by 5 eV. The sphere's plasmon needs ε₁ near −3.5 and a small ε₂.", "From 4.74 eV to 5.06 eV, ε₁ is negative for one polarisation and positive for another, and that is the widest of several such stretches. But to count as hyperbolic it has to be larger in size than ε₂ in both, and no such range is 0.05 eV wide. Within that stretch it comes nearest at 4.88 eV, where ε is −1.3 + 8.8i across c and 0.78 + 8.0i along c.", "The remaining notes are on the crystal's structure and ground state.", "The magnetic order is undecided, since the lowest states are too close to rank with confidence.", "In its magnetic order, a distortion shifts atoms by up to 0.07 Å, which is averaged out in the structure that is given."]}, "run_times": {"this_property": ["r²SCAN single point with independent-particle optics (10 atoms, 810 k-points, 405-point k-mesh for the optics, 132 bands, k·p interpolation between the k-points, spin-polarised): 52 s on 16 vCPUs (AMD EPYC)."]}}